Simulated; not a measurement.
{"formula": "KLiNp2Cl8", "space_group": "P-1", "property": "Bader charges", "method": {"name": "r²SCAN+U (U = 1 eV on Np), with Bader's analysis of the density", "program": "our DFT code", "known_error": "In our tests on over 100 crystals, our DFT code's and VASP's mean charges of an element differed by 0.01 e in the median, and by about 0.3 e at most, in perchlorates, where our DFT code's match a calculation with all the electrons."}, "notes": ["A Bader charge is not an oxidation state: in a salt it's usually smaller, and in an alloy it also counts how the atoms share the space.", "Our own script averages the atoms' charges, and gives any maximum of the density on a bond between two like atoms of a non-metal or metalloid to those atoms.", "The values leave out spin–orbit coupling.", "The remaining notes are on the crystal's structure and ground state.", "The ground state's moments on neptunium are the spins alone, without the orbital moments that spin–orbit coupling brings. The real moments on neptunium, and their order, may be quite different, or they may vanish.", "An order of f orbitals can distort a crystal far more here than it really does.", "With spin–orbit coupling a gap in r²SCAN+U is usually too narrow, so it needn't be nearer the real one than the gap without.", "r²SCAN+U can choose the wrong magnetic order, or give one to a crystal that really has none."], "caution": "The crystal's structure or ground state is in some doubt; see the notes after the results.", "values": {"mean_charges_e": {"K": 0.86, "Li": 0.93, "Np": 2.12, "Cl": -0.75}, "mean_basin_volumes_Å3": {"K": 21.1, "Li": 4.2, "Np": 21.6, "Cl": 36.0}}, "structure": {"cell": {"a": 6.422, "b": 6.623, "c": 8.6, "alpha": 90.55, "beta": 90.98, "gamma": 94.17}, "sites": [["K", "1a", 0, 0, 0], ["Li", "1b", 0, 0, 0.5], ["Np", "2i", 0.4998, 0.4991, 0.2589], ["Cl", "2i", 0.228, 0.1699, 0.2904], ["Cl", "2i", 0.2323, 0.1661, 0.719], ["Cl", "2i", 0.2756, 0.6618, 0.4983], ["Cl", "2i", 0.2851, 0.6415, 0.9985]], "relaxed_in": "r²SCAN+U (U = 1 eV on Np)", "starting_structure": "a calculated one from the Alexandria database"}, "ground_state": {"method": "r²SCAN+U", "program": "our DFT code", "energy_above_hull_meV_per_atom": 92, "magnetic_order": "ferromagnetic", "kind_of_order_is_decided_in_this_method": false}, "notes_on_the_results": {"notes": ["The basins leave out 2% of the cell, where the density is under 0.001 electrons per bohr³.", "The remaining notes are on the crystal's structure and ground state.", "The magnetic order is undecided, since the lowest states are too close to rank with confidence."]}, "run_times": {"this_property": ["Our DFT code, r²SCAN+U single point with Bader charges (12 atoms, 120 k-points, spin-polarised): 67 s on 16 vCPUs (Intel Xeon)."]}}